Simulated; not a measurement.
{"formula": "La6FeAu2", "space_group": "P2_1/c", "property": "Mössbauer parameters", "of": {"nucleus": "57Fe"}, "method": {"name": "r²SCAN", "program": "dft", "known_error": "In our tests its isomer shifts missed 37 measured ones by 0.07 mm/s on average, and its splittings were typically a quarter off, but far more in FeSi, FeP and FeSe and where d orbitals are nearly degenerate."}, "notes": ["The parameters are for atoms at rest. Velocities are for the γ ray of 14.41 keV. The splitting has the sign of eQVzz, for the excited level's tabulated quadrupole moment Q of +160 mb (Stone, IAEA, INDC(NDS)-0833, 2021).", "The isomer shift is against α-iron, at room temperature, from the density at the nucleus by a straight line that is fitted to the measured shifts of 37 sites.", "Spin–orbit coupling is left out, which can move the gradients at and beside Au. In our tests it moved some heavy elements' by next to nothing, and Bi's in Bi₂Se₃ by over half.", "The remaining notes are on the crystal's structure and ground state.", "r²SCAN puts the magnetic metals Cr, Fe and Co too low in energy beside many of their compounds, so one that has been made can seem unstable, most of all where that element is among its competing phases."], "structure": {"cell": {"a": 7.111, "b": 7.515, "c": 12.356, "beta": 121.66}, "sites": [["La", "4e", 0.1239, 0.028, 0.2491], ["La", "4e", 0.2489, 0.6977, 0.0649], ["La", "4e", 0.3459, 0.1884, 0.0531], ["Fe", "2a", 0, 0, 0], ["Au", "4e", 0.3092, 0.0911, 0.7661]], "relaxed_in": "r²SCAN", "starting_structure": "a calculated one from the Alexandria database"}, "values": {"sites": {"Fe": {"isomer_shift_mm_per_s": -0.71, "quadrupole_splitting_mm_per_s": 0.5, "Vzz_1e21_V_per_m2": 2.93, "asymmetry": 0.39, "Vzz_axis": "towards a neighbouring La"}}}, "ground_state": {"method": "r²SCAN", "program": "dft", "energy_above_hull_meV_per_atom": 100, "magnetic_order": "none"}, "notes_on_the_results": {"notes": ["By Löwdin's projections, Fe's d orbitals hold 7.09 electrons, and dxy + dx²−y² − (dxz + dyz)/2 − dz² is −0.02, with z along the axis of Vzz. These counts move charge from anions to cations, so they compare only between sites with like neighbours, and to about 0.03 electron. A positive imbalance makes Vzz more positive, but uneven p orbitals, which aren't counted, often outweigh it."]}, "run_times": {"this_property": ["r²SCAN single point with electric field gradients, 2 runs (18 atoms): 23 s (168 k-points) and 41 s (350 k-points) on 16 vCPUs (AMD EPYC).", "r²SCAN single point (18 atoms, 168 k-points): 36 s on 16 vCPUs (AMD EPYC).", "Together these used 27 vCPU-minutes."]}}